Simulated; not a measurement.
{"formula": "La12Ni6Ga", "space_group": "Im-3", "property": "Bader charges", "method": {"name": "r²SCAN, with Bader's analysis of the density", "program": "our DFT code", "known_error": "In our tests on over 100 crystals, our DFT code's and VASP's mean charges of an element differed by 0.01 e in the median, and by about 0.3 e at most, in perchlorates, where our DFT code's match a calculation with all the electrons."}, "notes": ["A Bader charge is not an oxidation state: in a salt it's usually smaller, and in an alloy it also counts how the atoms share the space.", "Our own script averages the atoms' charges, and gives any maximum of the density on a bond between two like atoms of a non-metal or metalloid to those atoms.", "Electrons between the atoms, as in an electride, count as an atom's unless the density has a maximum there."], "structure": {"cell": {"a": 10.156}, "sites": [["La", "24g", 0, 0.1807, 0.3092], ["Ni", "12e", 0.1265, 0, 0.5], ["Ga", "2a", 0, 0, 0]], "relaxed_in": "r²SCAN", "starting_structure": "a calculated one from the Alexandria database"}, "values": {"mean_charges_e": {"La": 0.87, "Ni": -1.36, "Ga": -1.8}, "mean_basin_volumes_Å3": {"La": 28.5, "Ni": 22.6, "Ga": 40.9}, "electrons_outside_the_atoms_per_formula_unit": 0.47}, "ground_state": {"method": "r²SCAN", "program": "our DFT code", "energy_above_hull_meV_per_atom": 0, "magnetic_order": "none"}, "notes_on_the_results": {"notes": ["The density has maxima away from the nuclei, whose 0.47 electrons per formula unit belong to no atom."]}, "run_times": {"this_property": ["Our DFT code, r²SCAN single point with Bader charges (19 atoms, 6×6×6 k-mesh): 21 s on 16 vCPUs (AMD EPYC)."]}}